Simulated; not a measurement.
{"formula": "CuInS2", "space_group": "I-42d", "property": "pair of antisites", "of": {"defect": "Cu and In on each other's sites", "charge": 0}, "method": {"name": "r²SCAN supercell, relaxed in a fixed cell", "program": "dft", "known_error": "It wasn't checked against measurement; in seven tests a larger cell changed it by up to 0.34 eV, and may change it by more where the two atoms aren't neighbours or leave their sites."}, "notes": ["Two nearby atoms of unlike elements, from among Cu and In, were exchanged in a supercell of 64 atoms that repeats every 11.0 Å, and all atoms were relaxed in the fixed cell.", "Only the neutral defect was calculated, though in a crystal with a gap a charged one may cost less.", "The remaining notes are on the crystal's structure and ground state.", "r²SCAN puts Cu's and Ag's filled d levels too high, so such a compound's gap is typically 0.6 to 1.1 eV too narrow, and can close."], "structure": {"cell": {"a": 5.522, "c": 11.131}, "sites": [["Cu", "4a", 0, 0, 0], ["In", "4b", 0, 0, 0.5], ["S", "8d", 0.2217, 0.25, 0.125]], "relaxed_in": "r²SCAN", "starting_structure": "a measured one from the Crystallography Open Database"}, "values": {"energy_to_exchange_two_nearby_atoms_eV": 0.99}, "ground_state": {"method": "r²SCAN", "program": "dft", "energy_above_hull_meV_per_atom": 0, "magnetic_order": "none"}, "notes_on_the_results": {"notes": ["The cheapest pair is Cu–In (3.90 Å), whose exchange takes 0.99 eV.", "The mean distance to the atoms that were nearest to each site goes from 2.31 to 2.49 Å with In on Cu's site (4 S) and from 2.49 to 2.31 Å with Cu on In's site (4 S).", "The crystal's gap in r²SCAN is 0.36 eV, and the swap leaves 2.0 electrons in it, about 0.1 eV above the valence band (from 0.1 to 1.4 eV in this cell).", "A learned potential (PET-OMat) gave DFT its first guesses, and found no other low minimum by pushing the atoms around this pair, leaving aside any in which it goes back. Also relaxed: Cu–In (3.92 Å), 0.01 eV higher."]}, "run_times": {"this_property": ["The learned potential PET-OMat, relaxations of a supercell with an antisite pair (64 atoms, 2 defect positions): 37 s on 16 vCPUs (AMD EPYC).", "r²SCAN relaxation in a fixed cell, 3 runs (64 atoms, 9 k-points): from 39 s (4 steps) to 43 s (5 steps) on 16 vCPUs (AMD EPYC), summing to 2.1 min.", "r²SCAN single point, 6 runs (64 atoms): from 57 s (9 k-points, spin-polarised) to 2.0 min (32 k-points) on 16 vCPUs (AMD EPYC), summing to 7.9 min.", "r²SCAN single point (8 atoms, 72 k-points): 8 s on 4 vCPUs (AMD EPYC).", "Together these used 2.8 vCPU-hours.", "Its runs, timed or not, include those on the perfect crystal."]}}